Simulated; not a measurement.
{"formula": "SrAu2(SO4)4", "space_group": "Fddd", "property": "phonon spectrum", "method": {"name": "harmonic phonons by finite displacements in r²SCAN", "program": "The DFT code for the forces and phonopy 4.13 for the interpolation, with our own scripts for the force constants and sums", "known_error": "In our tests of r²SCAN on insulators without moments, the highest optical frequency at Γ, without any longitudinal shift, was typically 1.3% from the measured one (91 crystals) and the entropy at 298 K 1.2% (62), with nine in ten within about 6 and 4%, but one soft polar mode was 30% too low."}, "notes": ["The force constants are from frozen waves at 5 distinct wavevectors, on a superlattice that is at least 18 Å across. One further wave was calculated apart, and the interpolation doesn't use it.", "The LO–TO splitting is from Born charges and ε∞ found by perturbation theory with r²SCAN.", "The sums over the modes are given whether or not the crystal survives to each temperature, and leave out anharmonicity and thermal expansion.", "An instability between the calculated wavevectors could be missed, as could a weak one to a uniform strain.", "The Debye temperature is that of a Debye spectrum with the same mean frequency, and can lie far from the usual one, which rests on the sound waves.", "A negative frequency is an imaginary one.", "Wavevectors q are in the reciprocal axes of the conventional cell. After ≡ comes the shortest equivalent one.", "The values leave out spin–orbit coupling.", "The remaining notes are on the crystal's structure and ground state.", "In our tests on compounds of Rh, Ir, Pd, Pt or Au with oxygen or a halogen, the gap in r²SCAN was typically 30 to 50% narrower than HSE06's, which may itself be too wide."], "caution": "Some of these results are doubtful; see the notes after them.", "values": {"has_imaginary_modes": null, "highest_frequency_cm-1": 1376, "optical_frequencies_at_gamma_cm-1": [22, 27, 33, 40, 46, 62, 65, 66, 67, 70, 71, 71, 80, 91, 100, 101, 103, 104, 105, 108, 112, 115, 125, 127, 135, 138, 147, 150, 150, 150, 151, 155, 157, 167, 169, 177, 181, 184, 187, 192, 195, 198, 201, 235, 238, 256, 258, 258, 259, 269, 275, 278, 281, 284, 284, 301, 303, 313, 313, 321, 323, 334, 338, 384, 385, 419, 419, 428, 428, 429, 429, 542, 545, 554, 555, 556, 556, 558, 559, 560, 562, 564, 567, 576, 577, 577, 577, 579, 580, 586, 587, 607, 607, 609, 611, 659, 661, 672, 674, 704, 706, 708, 716, 864, 866, 878, 888, 903, 906, 906, 910, 920, 921, 922, 923, 939, 945, 990, 1014, 1152, 1153, 1157, 1159, 1167, 1169, 1195, 1217, 1300, 1308, 1309, 1318, 1318, 1322, 1329, 1376], "frequencies_at_zone_boundary_cm-1": {"q = (1/2, 1/2, 1/2)": [14, 27, 34, 37, 47, 49, 55, 55, 58, 62, 62, 68, 72, 77, 78, 80, 81, 83, 90, 91, 95, 103, 107, 112, 116, 121, 123, 133, 136, 146, 147, 148, 152, 158, 159, 169, 170, 171, 174, 179, 180, 190, 200, 204, 218, 218, 219, 219, 236, 252, 255, 265, 271, 272, 276, 276, 286, 299, 310, 315, 319, 322, 323, 330, 331, 332, 378, 404, 404, 423, 423, 429, 429, 434, 540, 550, 552, 552, 556, 558, 565, 565, 567, 570, 570, 573, 574, 574, 575, 576, 581, 583, 585, 586, 586, 587, 608, 609, 661, 675, 690, 692, 694, 694, 703, 711, 865, 881, 895, 895, 909, 911, 914, 915, 920, 927, 930, 931, 942, 968, 970, 1006, 1157, 1160, 1162, 1167, 1178, 1183, 1197, 1201, 1301, 1307, 1307, 1320, 1322, 1324, 1343, 1371], "q = (0, 0, 1)": [19, 19, 26, 26, 39, 39, 53, 53, 62, 62, 69, 69, 71, 71, 78, 78, 88, 88, 104, 104, 104, 104, 110, 110, 114, 114, 122, 122, 139, 139, 148, 148, 159, 159, 162, 162, 168, 168, 182, 182, 190, 190, 194, 194, 200, 200, 236, 236, 258, 258, 258, 258, 272, 272, 280, 280, 284, 284, 302, 302, 313, 313, 322, 322, 337, 337, 384, 384, 419, 419, 428, 428, 429, 429, 543, 543, 555, 555, 556, 556, 560, 560, 560, 560, 566, 566, 577, 577, 578, 578, 579, 579, 587, 587, 608, 608, 609, 609, 660, 660, 673, 673, 705, 705, 716, 716, 865, 865, 885, 885, 905, 905, 908, 908, 921, 921, 922, 922, 942, 942, 1002, 1002, 1154, 1154, 1155, 1155, 1169, 1169, 1205, 1205, 1304, 1304, 1310, 1310, 1327, 1327, 1367, 1367], "q = (1, 0, 0) ≡ (0, 1, 1)": [24, 24, 37, 37, 39, 39, 47, 47, 52, 52, 66, 66, 72, 72, 80, 80, 80, 80, 99, 99, 105, 105, 112, 112, 115, 115, 124, 124, 150, 150, 151, 151, 158, 158, 169, 169, 171, 171, 180, 180, 181, 181, 217, 217, 217, 217, 218, 218, 220, 220, 265, 265, 267, 267, 276, 276, 280, 280, 318, 318, 320, 320, 330, 330, 332, 332, 404, 404, 405, 405, 428, 428, 429, 429, 554, 554, 555, 555, 564, 564, 566, 566, 567, 567, 568, 568, 574, 574, 574, 574, 584, 584, 584, 584, 586, 586, 588, 588, 688, 688, 691, 691, 695, 695, 696, 696, 894, 894, 898, 898, 903, 903, 907, 907, 932, 932, 933, 933, 965, 965, 968, 968, 1161, 1161, 1169, 1169, 1178, 1178, 1188, 1188, 1303, 1303, 1317, 1317, 1322, 1322, 1358, 1358], "q = (0, 1, 0)": [30, 30, 42, 42, 48, 48, 48, 48, 64, 64, 64, 64, 70, 70, 77, 77, 82, 82, 96, 96, 99, 99, 112, 112, 113, 113, 124, 124, 133, 133, 160, 160, 162, 162, 167, 167, 175, 175, 179, 179, 182, 182, 216, 216, 217, 217, 219, 219, 220, 220, 266, 266, 267, 267, 277, 277, 279, 279, 317, 317, 321, 321, 328, 328, 334, 334, 404, 404, 405, 405, 428, 428, 429, 429, 554, 554, 555, 555, 564, 564, 567, 567, 567, 567, 568, 568, 573, 573, 575, 575, 583, 583, 584, 584, 585, 585, 591, 591, 688, 688, 691, 691, 693, 693, 698, 698, 895, 895, 897, 897, 900, 900, 910, 910, 929, 929, 937, 937, 952, 952, 985, 985, 1163, 1163, 1170, 1170, 1176, 1176, 1189, 1189, 1307, 1307, 1309, 1309, 1326, 1326, 1357, 1357]}, "dispersion_cm-1": {"(ζ, 0, 0)": {"ζ = 0": [0, 0, 0, 22, 27, 33, 40, 46, 62, 65, 66, 67, 70, 71, 71, 80, 91, "…", 1318, 1321, 1322, 1329, 1376], "ζ = 1/2": [26, 32, 32, 32, 37, 38, 48, 50, 60, 62, 63, 64, 68, 73, 75, "…", 1321, 1323, 1324, 1335, 1374], "ζ = 1": [24, 24, 37, 37, 39, 39, 47, 47, 52, 52, 66, 66, 72, 72, 80, 80, 80, 80, 99, 99, 105, 105, 112, 112, 115, 115, 124, 124, 150, 150, 151, 151, "…", 1188, 1188, 1303, 1303, 1317, 1317, 1322, 1322, 1358, 1358]}, "(0, ζ, 0)": {"ζ = 0": [0, 0, 0, 22, 27, 33, 40, 46, 62, 65, 66, 67, 70, 71, 71, 80, 91, "…", 1318, 1322, 1326, 1329, 1376], "ζ = 1/2*": [-7, 11, 23, 28, 32, 38, 46, 49, 51, 59, 62, 62, 68, 75, 80, "…", 1318, 1321, 1329, 1337, 1371], "ζ = 1": [30, 30, 42, 42, 48, 48, 48, 48, 64, 64, 64, 64, 70, 70, 77, 77, 82, 82, 96, 96, 99, 99, 112, 112, 113, 113, 124, 124, 133, 133, "…", 1189, 1189, 1307, 1307, 1309, 1309, 1326, 1326, 1357, 1357]}, "(0, 0, ζ)": {"ζ = 0": [0, 0, 0, 22, 27, 33, 40, 46, 62, 66, 66, 67, 70, 71, 71, 80, 91, "…", 1318, 1318, 1329, 1357, 1376], "ζ = 1/2*": [2, 16, 24, 25, 30, 37, 43, 51, 61, 65, 67, 68, 71, 71, 71, "…", 1315, 1322, 1329, 1360, 1373], "ζ = 1": [19, 19, 26, 26, 39, 39, 53, 53, 62, 62, 69, 69, 71, 71, 78, 78, 88, 88, 104, 104, 104, 104, 110, 110, 114, 114, 122, 122, 139, 139, "…", 1205, 1205, 1304, 1304, 1310, 1310, 1327, 1327, 1367, 1367]}}, "density_of_states": {"bin_width_cm-1": 100, "percent_of_modes": [14, 16, 11, 7, 5, 16, 5, 2, 3, 8, 1, 5, 1, 6]}, "mean_frequency_cm-1": 495, "mean_frequency_by_element_cm-1": {"Sr": 131, "Au": 144, "S": 667, "O": 518}, "debye_temperature_of_the_mean_frequency_K": 949, "widest_gap_cm-1": 148, "branch_groups": [{"branches": 66, "range_cm-1": [0, 354], "kinetic_energy_percent": {"O": 61, "Au": 17, "S": 12}}, {"branches": 8, "range_cm-1": [378, 434], "kinetic_energy_percent": {"O": 99}}, {"branches": 24, "range_cm-1": [540, 611], "kinetic_energy_percent": {"O": 79, "S": 20}}, {"branches": 8, "range_cm-1": [659, 716], "kinetic_energy_percent": {"O": 80, "S": 18}}, {"branches": 16, "range_cm-1": [864, 1014], "kinetic_energy_percent": {"O": 75, "S": 25}}, {"branches": 8, "range_cm-1": [1152, 1217], "kinetic_energy_percent": {"O": 73, "S": 27}}, {"branches": 8, "range_cm-1": [1300, 1376], "kinetic_energy_percent": {"O": 56, "S": 44}}], "zero_point_energy_meV_per_atom": 92.0, "vibrational_free_energy_meV_per_atom": {"50 K": 91, "100 K": 89, "200 K": 78, "298 K": 61, "600 K": -24, "1000 K": -186}, "vibrational_entropy_J_per_K_mol_atoms": {"50 K": 2.9, "100 K": 7.0, "200 K": 14.0, "298 K": 19.8, "600 K": 33.0, "1000 K": 44.5}, "isochoric_heat_capacity_J_per_K_mol_atoms": {"50 K": 4.1, "100 K": 7.8, "200 K": 12.8, "298 K": 16.1, "600 K": 21.3, "1000 K": 23.4}, "isochoric_specific_heat_at_298_K_J_per_g_K": 0.429, "mean_on_site_force_constant_N_per_m": {"Sr": 105, "Au": 469, "S": 1196, "O": 377}, "rms_displacement_along_one_axis_at_298_K_Å": null, "rms_displacement_along_one_axis_at_0_K_Å": null, "rms_displacement_by_axis_at_298_K_Å": null}, "structure": {"origin_choice": 2, "cell": {"a": 9.839, "b": 15.754, "c": 19.2}, "sites": [["Sr", "8a", 0.125, 0.125, 0.125], ["Au", "16d", 0.5, 0.5, 0.5], ["S", "32h", 0.0483, 0.3054, 0.9897], ["O", "32h", 0.0268, 0.3674, 0.7127], ["O", "32h", 0.0734, 0.0134, 0.2127], ["O", "32h", 0.0831, 0.0383, 0.6992], ["O", "32h", 0.1011, 0.3224, 0.3127]], "relaxed_in": "r²SCAN", "starting_structure": "a calculated one from the Materials Cloud three-dimensional crystals database, as copied in the data set Massive Atomic Diversity"}, "ground_state": {"method": "r²SCAN", "program": "dft", "energy_above_hull_meV_per_atom": 0, "magnetic_order": "none"}, "notes_on_the_results": {"notes": ["No mode is imaginary at the wavevectors that were calculated. Between them the interpolation dips to 23i cm⁻¹ in a few modes, which is probably its own error. Calculated directly at q = (1/2, 0, 0), where it gave 23i, the lowest mode is 26 cm⁻¹. At its other dips, calculated directly, the lowest mode is 13 cm⁻¹ at q = (1/3, 1/3, 1). The interpolation dips at q = (1/4, 1/4, 1/4), q = (0, 2/5, 2/5) and q = (1/2, 1/6, 1/2) too, where there is no direct result.", "The optical frequencies at Γ are without the shift of the longitudinal modes, which takes none above the highest.", "The zone's boundary is listed only where a wave doubles the cell. The softest mode there has 46% of its kinetic energy on Au, 38% on O and 15% on S. O moves furthest.", "The displacements are unsettled and may be far off, and the sums at 50 to 200 K are less sure than the rest, since they rest on the longest waves, which the interpolation makes too soft.", "A mode at Γ or on the zone's boundary is too soft, beside the calculation's noise, to be sure of its frequency or that it's real.", "The dispersion's lines are in the reciprocal axes of the conventional cell, and run from Γ up to the wave that doubles the primitive cell. A point with * is interpolated, which is least sure for the lowest branches, and can make a real mode imaginary. At ζ = 0 the longitudinal modes have their shift for that direction. Here the interpolation may well make the lowest modes too soft. Only the lowest and the highest modes are listed, and … stands for the rest."]}, "run_times": {"this_property": ["r²SCAN single point, 254 runs: from 14 s (46 atoms, 32 k-points) to 2.8 min (138 atoms, 12 k-points) on 16 vCPUs, summing to 4.7 h.", "r²SCAN DFPT permittivity and Born charges with their ground state (46 atoms, 3×3×3 k-mesh, further k-points of its own for the field's response): 61 s on 16 vCPUs (AMD EPYC).", "phonopy, phonon spectrum and thermal properties from given force constants (46 atoms): 13 s on 4 vCPUs (AMD EPYC).", "phonopy, phonon density of states from given force constants (46 atoms): 6 s on 4 vCPUs (AMD EPYC).", "phonopy, phonon dispersion from given force constants (46 atoms): 2 s on 4 vCPUs (AMD EPYC).", "Together these used 76 vCPU-hours."]}}